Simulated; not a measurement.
{"formula": "La6ZnSn2", "space_group": "P-62m", "property": "Bader charges", "method": {"name": "r²SCAN, with Bader's analysis of the density", "program": "our DFT code", "known_error": "In our tests on over 100 crystals, our DFT code's and VASP's mean charges of an element differed by 0.01 e in the median, and by about 0.3 e at most, in perchlorates, where our DFT code's match a calculation with all the electrons."}, "notes": ["Sites are numbered by element in the order of the structure's list, and are given only where an element's atoms differ by 0.05 e or more.", "A Bader charge is not an oxidation state: in a salt it's usually smaller, and in an alloy it also counts how the atoms share the space.", "Our own script averages the atoms' charges, and gives any maximum of the density on a bond between two like atoms of a non-metal or metalloid to those atoms.", "Electrons between the atoms, as in an electride, count as an atom's unless the density has a maximum there.", "The values leave out spin–orbit coupling.", "The remaining notes are on the crystal's structure and ground state.", "r²SCAN can give a metal moments that are too large, or that the real one lacks, and can choose the wrong order."], "caution": "The crystal's structure or ground state is in some doubt; see the notes after the results.", "values": {"mean_charges_e": {"La": 0.91, "Zn": -1.56, "Sn": -1.94}, "charges_of_unlike_sites_e": {"La1": 1.14, "La2": 0.67}, "mean_basin_volumes_Å3": {"La": 29.1, "Zn": 30.8, "Sn": 43.1}}, "structure": {"cell": {"a": 8.377, "c": 4.795}, "sites": [["La", "3f", 0.4378, 0, 0], ["La", "3g", 0.7802, 0, 0.5], ["Zn", "1a", 0, 0, 0], ["Sn", "2d", "1/3", "2/3", 0.5]], "relaxed_in": "r²SCAN", "starting_structure": "a calculated one from the Alexandria database"}, "ground_state": {"method": "r²SCAN", "program": "our DFT code", "energy_above_hull_meV_per_atom": 6, "magnetic_order": "ferromagnetic"}, "notes_on_the_results": {"notes": ["The remaining notes are on the crystal's structure and ground state.", "Started from a learned potential's guess instead, DFT relaxes the crystal into another form, with space group P-62m and 33.15 Å³ per atom, which is 4 meV per atom lower."]}, "run_times": {"this_property": ["Our DFT code, r²SCAN single point with Bader charges (9 atoms, 432 k-points, spin-polarised): 69 s on 16 vCPUs (AMD EPYC)."]}}